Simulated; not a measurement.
{"formula": "BaTiO3", "space_group": "R3m", "property": "barrier to an ion's migration", "of": {"ion": "O", "charge": -2, "mechanism": "vacancy", "path": "the easiest"}, "method": {"name": "r²SCAN in a supercell, on paths from nudged elastic bands in the learned potential PET-MAD", "program": "The DFT code, with UPET 0.3.1 and ASE 3.30 for the paths", "known_error": "For doubly charged ions in crystals without moments we have compared only four barriers with measurements, which plain r²SCAN missed by 0.1 to 0.3 eV, three of them too low."}, "notes": ["The barrier is the least energy, above the lowest form of one isolated vacancy, at which the hops that were found join into an endless path. The energy to make the vacancy, its binding to other defects, and zero-point motion are left out.", "The supercell has 45 atoms and repeats every 9.0 Å, with the crystal's lattice held. The vacancy is made by removing O²⁻, against a uniform background charge, so no polaron goes with it.", "The potential's own values come from structures that the learned potential PET-MAD relaxed and DFT didn't. The potential was trained on r²SCAN, and has no notion of charge.", "Fixed settings of the search for hops, unless a run says otherwise: BFGS relaxes the defect's forms to 0.015 eV/Å or for 150 steps, whichever comes first. A band starts with 5 to 9 images between its ends, and has springs of 1 eV/Å² and the improved tangent. FIRE moves it to 0.3 eV/Å or for 25 steps, and then, with its top image climbing and looser limits for the others, to 0.04 eV/Å or for 80 steps. A band that passes a resting place is split there. A top image that hasn't settled is then moved on its own, by BFGS. A hop is given up if its ends relax to other places, if over 0.12 eV/Å is left on its top image, or if an atom jumps over 2.2 Å between images. In a larger cell BFGS relaxes each form and saddle to 0.01 eV/Å or for 110 steps, with a saddle kept from moving along its band. Any band still running 120 minutes into the search is stopped, and so is any relaxation at 180 minutes.", "Fixed settings of DFT's correction of a hop: it takes up to 10 quasi-Newton steps, which start from the potential's force constants and move no atom over 0.2 Å. They end once the next is predicted to change the energy by under 0.02 eV, or 0.06 after the last that is allowed, and that change is added. A saddle whose first forces reach 0.15 eV/Å (rms) is also tested by a step off it, if any step is left.", "The remaining notes are on the crystal's structure and ground state.", "The gap in r²SCAN is typically 20 to 30% too narrow, by our tests."], "caution": "Some of these results are doubtful; see the notes after them.", "values": {"barrier_eV": 0.6, "path_crosses_the_crystal": "in all three directions", "hops_calculated_in_DFT": [{"between": "two O sites", "length_Å": 2.89, "direction": "along a", "saddle_above_the_lowest_form_eV": 0.48}, {"between": "two O sites", "length_Å": 2.85, "direction": "along ⟨1 −1 2⟩", "saddle_above_the_lowest_form_eV": 0.6}, {"between": "two O sites", "length_Å": 2.79, "direction": "along a", "saddle_above_the_lowest_form_eV": 0.69}], "neighbours_of_the_moving_ion": {"at_the_limiting_saddle": "1 Ti at 1.75 Å and 2 Ba at 2.51 Å", "nearest_other_atom_there": "O at 2.63 Å", "nearest_Ti_there_had_they_not_moved": "1.49 Å", "nearest_Ti_when_it_is_on_its_lattice_site": "2 at 1.87 to 2.16 Å"}, "by_the_learned_potential_alone": {"barrier_without_size_correction_eV": 0.82, "energies_along_the_limiting_hop_without_size_correction_eV": [0.0, 0.26, 0.67, 0.82, 0.56, 0.17, 0.02], "limiting_hop_bows_by_Å": 0.0}}, "structure": {"cell": {"a": 5.68, "c": 6.994}, "sites": [["Ba", "3a", 0, 0, 0], ["Ti", "3a", 0, 0, 0.4866], ["O", "9b", 0.1635, 0.8365, 0.3496]], "relaxed_in": "r²SCAN", "starting_structure": "a measured one from the Crystallography Open Database"}, "ground_state": {"method": "r²SCAN", "program": "dft", "energy_above_hull_meV_per_atom": 0, "magnetic_order": "none"}, "notes_on_the_results": {"notes": ["The barrier isn't corrected for the strain between the defect and its periodic copies, which is often worth 0.1 eV. The potential's correction, from a cell of 315 atoms (16.6 Å), wasn't applied, since the potential is too far from r²SCAN here. By a sum over point charges, the charge's interaction with its copies makes the barrier too high by about 0.9 eV divided by the static permittivity, which wasn't calculated.", "On the potential's vacancy and saddle, r²SCAN found forces of 0.24 eV/Å (rms). Relaxing them in r²SCAN moved atoms by up to 0.17 Å. That took 10 steps for the vacancy and 10 steps for the saddle.", "In the supercell the potential has 0.82 eV for the saddle that limits its own easiest path, and on the same structures, with no atom moved, a second potential, PET-OMat, has 0.69 eV.", "The search follows a limited number of forms and hops, and can miss a lower path. Of 5 candidate hops, 3 were followed to a saddle."]}, "run_times": {"this_property": ["The learned potential PET-MAD, relaxations and nudged elastic bands for a vacancy's hops (44 atoms, at least 3 paths, minima and saddles relaxed again with 314 atoms): 4.6 min on 16 vCPUs (AMD EPYC).", "The learned potential PET-MAD, finite-difference Hessian to precondition DFT's steps, 4 runs (44 atoms): 27 to 32 s each on 4 vCPUs, summing to 1.9 min.", "r²SCAN single point, 40 runs (44 atoms, 1 k-point, charged cell): 13 to 19 s each on 4 vCPUs (AMD EPYC), summing to 9.9 min.", "Together these used 2.0 vCPU-hours."]}}